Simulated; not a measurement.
{"formula": "Zr2Ti2C3", "space_group": "C2/m", "property": "phonon spectrum", "method": {"name": "harmonic phonons by finite displacements in r²SCAN", "program": "The DFT code for the forces and phonopy 4.13 for the interpolation, with our own scripts for the force constants and sums", "known_error": "In our tests on crystals that r²SCAN makes metals without moments, the entropy at 298 K was typically 2% from the measured one and at worst 13% too low (13 crystals), the highest optical frequency at Γ, without any longitudinal shift, typically 4% and at worst 14% (14), and the zone's boundary wasn't tested."}, "notes": ["The force constants are from frozen waves at 14 distinct wavevectors, on a superlattice that is at least 10 Å across.", "The electrons are smeared by 0.15 eV, which weakens any anomaly that comes from the Fermi surface.", "The sums over the modes are given whether or not the crystal survives to each temperature, and leave out anharmonicity, thermal expansion and the electrons' part.", "The k-points can move a metal's low modes far: in our tests a denser mesh raised one by half in one metal, and made a large imaginary one real in another.", "An instability that the Fermi surface causes between the calculated wavevectors could be missed, as could a weak one to a uniform strain.", "The Debye temperature is that of a Debye spectrum with the same mean frequency, and can lie far from the usual one, which rests on the sound waves.", "The dispersion's lines are in the reciprocal axes of the conventional cell, and run from Γ up to the wave that doubles the primitive cell. A point with * is interpolated, which is least sure for the lowest branches, and can make a real mode imaginary.", "Wavevectors q are in the reciprocal axes of the conventional cell."], "structure": {"cell": {"a": 10.86, "b": 3.256, "c": 5.478, "beta": 104.39}, "sites": [["Zr", "4i", 0.3814, 0, 0.1364], ["Ti", "4i", 0.1438, 0, 0.3528], ["C", "2a", 0, 0, 0], ["C", "4i", 0.2504, 0, 0.7373]], "relaxed_in": "r²SCAN", "starting_structure": "a calculated one from the Alexandria database"}, "values": {"has_imaginary_modes": false, "highest_frequency_cm-1": 652, "optical_frequencies_at_gamma_cm-1": [185, 190, 233, 238, 248, 272, 290, 316, 373, 505, 525, 542, 545, 545, 558, 585, 635, 645], "frequencies_at_zone_boundary_cm-1": {"q = (1, 0, 0)": [103, 136, 157, 170, 188, 205, 219, 240, 278, 288, 324, 336, 478, 536, 540, 546, 549, 553, 573, 578, 649], "q = (0, 0, 1/2)": [107, 124, 160, 180, 185, 198, 214, 274, 282, 284, 302, 332, 496, 531, 539, 546, 556, 572, 581, 601, 630], "q = (1, 0, 1/2)": [140, 157, 163, 174, 192, 204, 211, 226, 273, 275, 301, 359, 491, 529, 538, 540, 540, 541, 585, 587, 623], "q = (1/2, 1/2, 1/2)": [180, 194, 194, 218, 223, 240, 242, 258, 292, 297, 326, 357, 501, 507, 509, 553, 555, 563, 603, 620, 650], "q = (1/2, 1/2, 0)": [182, 186, 196, 208, 238, 241, 252, 268, 285, 289, 318, 345, 495, 505, 509, 552, 570, 573, 599, 621, 626]}, "dispersion_cm-1": {"(ζ, 0, 0)": {"ζ = 0": [0, 0, 0, 185, 190, 233, 238, 249, 272, 290, 316, 373, 505, 525, 542, 545, 545, 558, 585, 635, 645], "ζ = 1/4*": [35, 42, 63, 184, 187, 231, 236, 249, 273, 289, 316, 368, 502, 524, 540, 546, 546, 558, 583, 630, 645], "ζ = 1/2": [68, 81, 119, 178, 183, 223, 230, 248, 275, 287, 317, 356, 493, 527, 537, 547, 548, 555, 578, 613, 646], "ζ = 3/4*": [93, 116, 160, 168, 180, 212, 222, 244, 277, 287, 320, 343, 483, 534, 536, 546, 550, 553, 574, 591, 649], "ζ = 1": [103, 136, 157, 170, 188, 205, 219, 240, 278, 288, 324, 336, 478, 536, 540, 546, 549, 553, 573, 578, 649]}, "(0, ζ, 0)": {"ζ = 0": [0, 0, 0, 185, 190, 233, 238, 249, 272, 290, 316, 373, 505, 525, 542, 545, 545, 558, 585, 635, 645], "ζ = 1/4*": [124, 125, 183, 205, 220, 227, 242, 248, 285, 285, 318, 364, 500, 522, 526, 554, 563, 571, 582, 620, 629], "ζ = 1/2": [180, 188, 194, 205, 237, 245, 248, 270, 285, 289, 317, 344, 496, 502, 508, 552, 563, 581, 601, 620, 625], "ζ = 3/4*": [148, 167, 173, 182, 204, 219, 245, 263, 283, 289, 330, 331, 478, 523, 529, 542, 565, 578, 582, 597, 625], "ζ = 1": [103, 136, 157, 170, 188, 205, 219, 240, 278, 288, 324, 336, 478, 536, 540, 546, 549, 553, 573, 578, 649]}, "(0, 0, ζ)": {"ζ = 0": [0, 0, 0, 185, 190, 233, 238, 249, 272, 290, 316, 373, 505, 525, 542, 545, 545, 558, 585, 635, 645], "ζ = 1/8*": [36, 40, 60, 186, 193, 223, 233, 257, 273, 289, 313, 369, 503, 525, 541, 546, 550, 558, 585, 625, 648], "ζ = 1/4*": [69, 78, 111, 187, 198, 210, 221, 268, 274, 288, 306, 357, 500, 527, 540, 547, 556, 558, 584, 610, 645], "ζ = 3/8*": [96, 109, 146, 187, 187, 205, 213, 274, 276, 288, 300, 341, 498, 530, 539, 546, 556, 567, 584, 600, 636], "ζ = 1/2": [107, 124, 160, 180, 185, 198, 214, 274, 282, 284, 302, 332, 496, 531, 539, 546, 556, 572, 581, 601, 630]}}, "density_of_states": {"bin_width_cm-1": 40, "percent_of_modes": [0, 0, 2, 4, 12, 12, 9, 11, 5, 1, 0, 0, 9, 14, 11, 8, 1]}, "mean_frequency_cm-1": 375, "mean_frequency_by_element_cm-1": {"Zr": 208, "Ti": 284, "C": 546}, "debye_temperature_of_the_mean_frequency_K": 719, "widest_gap_cm-1": 103, "branch_groups": [{"branches": 12, "range_cm-1": [0, 373], "kinetic_energy_percent": {"Zr": 49, "Ti": 47}}, {"branches": 9, "range_cm-1": [476, 652], "kinetic_energy_percent": {"C": 96}}], "zero_point_energy_meV_per_atom": 69.7, "vibrational_free_energy_meV_per_atom": {"50 K": 70, "100 K": 69, "200 K": 62, "298 K": 48, "600 K": -29, "1000 K": -187}, "vibrational_entropy_J_per_K_mol_atoms": {"50 K": 0.4, "100 K": 2.9, "200 K": 10.0, "298 K": 16.7, "600 K": 31.6, "1000 K": 43.7}, "isochoric_heat_capacity_J_per_K_mol_atoms": {"50 K": 1.4, "100 K": 6.4, "200 K": 14.4, "298 K": 18.8, "600 K": 23.1, "1000 K": 24.2}, "isochoric_specific_heat_at_298_K_J_per_g_K": 0.418, "mean_on_site_force_constant_N_per_m": {"Zr": 252, "Ti": 249, "C": 216}, "rms_displacement_along_one_axis_at_298_K_Å": {"Zr": 0.052, "Ti": 0.054, "C": 0.062}, "rms_displacement_along_one_axis_at_0_K_Å": {"Zr": 0.031, "Ti": 0.037, "C": 0.052}, "rms_displacement_by_axis_at_298_K_Å": {"Zr": {"a": 0.051, "b": 0.05, "c": 0.053}, "Ti": {"a": 0.055, "b": 0.057, "c": 0.052}, "C": {"a": 0.064, "b": 0.06, "c": 0.062}}}, "ground_state": {"method": "r²SCAN", "program": "dft", "energy_above_hull_meV_per_atom": 15, "magnetic_order": "none"}, "notes_on_the_results": {"notes": ["The zone's boundary is listed only where a wave doubles the cell. The softest mode there has 67% of its kinetic energy on Zr and 27% on Ti, and moves the atoms mostly along c. Zr moves furthest."]}, "run_times": {"this_property": ["r²SCAN single point, 135 runs: from 11 s (7 atoms, 1,024 k-points) to 3.4 min (28 atoms, 256 k-points) on 16 vCPUs, summing to 3.2 h.", "phonopy, phonon spectrum and thermal properties from given force constants (7 atoms): 2 s on 4 vCPUs (Intel Xeon).", "phonopy, phonon density of states from given force constants (7 atoms): 2 s on 4 vCPUs (AMD EPYC).", "phonopy, phonon dispersion from given force constants (7 atoms): 2 s on 4 vCPUs (AMD EPYC).", "Together these used 50 vCPU-hours."]}}